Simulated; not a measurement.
{"film": "amorphous In–Ga oxide (In:Ga = 2:1)", "defect": "one added H", "method": "Plane-wave PAW DFT in VASP 6.6.1, with the potentials In_d, Ga_d_GW, Zn, O and H, at 450 eV, in a periodic amorphous cell of about 72 metal atoms, made self-consistent at the one k-point (¼, ¼, ¼). Each run begins with a rough one in PBEsol, which in a charged cell gives a BRMIX warning, as it starts from neutral atoms. Every run is a single point at a structure that r²SCAN relaxed in our DFT code, in a cell that a learned potential had quenched. A defect's structure is a minimum from a search about one site. It needn't be the lowest there, nor its charge the stable one. The cell has one defect for about 100 O, and a uniform background cancels any charge. Its O are matched to the perfect film's by the least movement, which also names any vacant site, and a distance from the defect is from the nearest of that site and its H. r²SCAN and LAK are meta-GGAs, and HSE06 is a screened hybrid. A quadrupole coupling, as NMR sees it, is C_Q = eQV_zz/h, where V_zz is the largest principal value in size of the electric field gradient at the nucleus, with the atoms at rest and no spin. η is that tensor's asymmetry, from 0 to 1, and near 1 the sign of C_Q means little. Q is 2.85783 for ²H, −25.58 for ¹⁷O, 772 for ¹¹⁵In, 107 for ⁷¹Ga and 122 for ⁶⁷Zn, in mb (Pyykkö, Mol. Phys. 116, 1328, 2018), the last good to 8%. The cores are frozen, so their polarisation is left out. The atoms described are any H, any hydroxyl's O, the nearest metal to any H on metal and, where electrons are trapped, the nearby metal or pair of metals whose spheres gain most s electrons in r²SCAN. Beside an H, those must also match the metals that hold the electrons in our DFT code. If that leaves no O or no metal, the most changed one is added, which is that within 4 Å whose 1s level the defect moves most, up or down. In, Ga and Zn count as bonded to O within 2.65, 2.35 and 2.5 Å, and to H within 2.45, 2.2 and 2.25, and H to O within 1.3.", "film's_making": "The film is modelled by 8 cubic, periodic and stoichiometric cells of 180 atoms, with no surface and no hydrogen of their own. A learned potential cooled each from a melt, at 10 K/ps from 1,900 to 700 K, at no pressure. r²SCAN relaxed the cells to zero pressure, though a cube keeps a shear stress of about 1 GPa, and aged them: it put a vacancy (neutral, and +2) or a proton at each O, or a hydride beside each metal atom, relaxed, undid that and relaxed again, and kept any form that was over 0.04 eV lower with no O–O or metal–metal bond. A wider search can still find lower ones. A sputtered or ALD film isn't made so, and its structure may differ.", "known_errors": "Against PySCF's r²SCAN with all electrons in 11 small molecules, the gradients at In, Ga and Zn were on average 10 to 12% too small with the usual potentials, and 2 to 4% with semicore ones, which free the next s and p shells. With either they were about 4% too small at O, and 3% too large at H. In four cells of amorphous InGaZnO₄, semicore potentials raised In's by 10%, Ga's by 9% and Zn's by 4%. No value here is corrected for that. In five defects' cells with the usual potentials, a cutoff of 600 eV or four k-points moved an element's in r²SCAN by under 1% on average. No larger cell was tried, and no second code has repeated a film.", "lab_check": "Against seven measured couplings of Zn, Ga and O in crystalline oxides and hydroxides, r²SCAN's median miss was 20%, which misses our bar of 15%, LAK's 20% and HSE06's 18%. r²SCAN's were 20 to 26% too small at three Ga, 43% at the one Zn, and up to 17% too large at three O. With semicore potentials, which we tried afterwards, its median miss was 18%. We found none at In or H, or in a film.", "series": "Quadrupole couplings: added H atoms in amorphous In–Ga oxide (In:Ga = 2:1)", "cell": {"name": "cell 7, site 161", "atoms_with_no_defect": "In48 Ga24 O108", "side_Å": 13.21, "film's_density_g/cm³": 6.44}, "charge": "−1", "hydrogen_is": "a hydroxyl", "atoms_within_4_Å_of_the_defect_or_described_below,_by_their_numbers_in_this_cell,_xyz_in_Å": "H 180: 0.00 0.00 0.00; O 162: -0.52 -0.71 0.41; O 84: 2.05 0.86 -0.96; O 161: 0.12 2.18 1.08; O 76: -0.59 -0.82 -2.33; In 0: 0.04 -2.39 -1.10; In 43: -2.25 0.33 1.32; In 45: 0.40 -1.67 2.25; In 35: 2.15 1.65 1.03; O 168: -2.62 1.39 -0.41; O 173: 1.92 -0.26 2.37; O 108: 0.91 -2.97 0.76; O 138: 0.21 2.17 -2.36; In 9: -0.54 3.16 -0.69; O 106: 2.02 -2.22 -1.64; In 40: -2.57 0.30 -2.25; O 127: -1.47 -0.92 2.97; Ga 57: 1.79 1.30 -2.81; In 47: 3.43 -0.69 -1.05; O 89: -1.92 1.72 2.92; In 3: -2.38 5.11 -1.68", "about_this_form": ["Its H is bonded as at charge +1, and metals nearby trap the two further electrons. Except in Ga-rich films with no In, such forms nearly always lie over their site's form at +1 in HSE06, even with the Fermi level at the conduction edge."], "nuclei": [{"nucleus": "²H of atom 180", "is": "a hydroxyl's H", "neighbours_(and_how_many_O_each_metal_has)": "nearest O at 0.973 and 2.42 Å; its O has In at 2.21 Å (6 O), In at 2.27 Å (5 O), In at 2.33 Å (5 O)", "C_Q_MHz": {"r²SCAN": 0.278, "LAK": 0.278, "HSE06": 0.279}, "η": {"r²SCAN": 0.03, "LAK": 0.03, "HSE06": 0.04}}, {"nucleus": "¹⁷O of atom 162", "is": "a hydroxyl's O", "neighbours_(and_how_many_O_each_metal_has)": "In at 2.21 Å (6 O), In at 2.27 Å (5 O), In at 2.33 Å (5 O); H at 0.973 Å", "from_the_defect_Å": 0.97, "in_the_perfect_film": "In at 2.07 Å (6 O), In at 2.10 Å (5 O), In at 2.12 Å (5 O)", "moved_from_there_Å": 0.2, "in_the_perfect_film_in_r²SCAN": {"C_Q_MHz": 3.77, "η": 0.96}, "C_Q_MHz": {"r²SCAN": -6.16, "LAK": -6.47, "HSE06": -6.1}, "η": {"r²SCAN": 0.51, "LAK": 0.45, "HSE06": 0.54}}, {"nucleus": "¹¹⁵In of atom 9", "is": "a metal with a share of the trapped electrons", "neighbours": "O at 2.07, 2.12 and 2.22 Å; nearest metal In at 2.86 Å", "from_the_defect_Å": 3.28, "in_the_perfect_film": "O at 2.03, 2.05, 2.06 and 2.13 Å; nearest metal Ga at 3.28 Å", "moved_from_there_Å": 0.73, "s_electrons_gained_in_r²SCAN": 0.12, "in_the_perfect_film_in_r²SCAN": {"C_Q_MHz": -165, "η": 0.58}, "C_Q_MHz": {"r²SCAN": 230, "LAK": 239, "HSE06": 245}, "η": {"r²SCAN": 0.76, "LAK": 0.85, "HSE06": 0.8}}, {"nucleus": "¹¹⁵In of atom 3", "is": "a metal with a share of the trapped electrons", "neighbours": "O at 2.17, 2.19, 2.24 and 2.30 Å; nearest metal In at 2.86 Å", "from_the_defect_Å": 5.88, "in_the_perfect_film": "O at 2.06, 2.11, 2.16, 2.21 and 2.24 Å; nearest metal Ga at 3.28 Å", "moved_from_there_Å": 0.2, "s_electrons_gained_in_r²SCAN": 0.1, "in_the_perfect_film_in_r²SCAN": {"C_Q_MHz": 228, "η": 0.82}, "C_Q_MHz": {"r²SCAN": -227, "LAK": -240, "HSE06": -243}, "η": {"r²SCAN": 0.92, "LAK": 0.85, "HSE06": 0.91}}], "other_atoms_within_4_Å": {"columns": "the atom (and its neighbours), its distance from the defect in Å, C_Q in MHz in the perfect film in r²SCAN, the same here in r²SCAN, LAK and HSE06, and η here in r²SCAN", "rows": ["O 84 (In2Ga) 2.42 4.85 4.40 4.05 4.66 0.44", "O 161 (In3) 2.44 4.78 4.06 3.76 4.27 0.55", "O 76 (In2Ga) 2.53 4.05 4.31 4.03 4.50 0.48", "In 0 (5 O) 2.63 120 338 336 352 0.25", "In 43 (6 O) 2.63 223 235 232 246 0.89", "In 45 (5 O) 2.83 81 152 152 159 0.51", "In 35 (6 O) 2.90 -316 -222 -221 -234 0.76", "O 168 (In3, was In4) 2.99 -1.57 2.37 2.24 2.59 0.39", "O 173 (In4) 3.06 2.50 2.72 2.53 2.88 0.93", "O 108 (In2Ga) 3.20 5.62 5.88 5.47 6.10 0.49", "O 138 (InGa2) 3.21 4.32 4.86 4.51 5.08 0.60", "O 106 (In2Ga) 3.42 5.69 5.86 5.44 6.13 0.26", "In 40 (6 O) 3.43 -233 282 280 294 0.80", "O 127 (In3Ga) 3.44 3.20 2.80 2.73 2.86 0.13", "Ga 57 (5 O) 3.58 22.6 24.1 24.2 24.8 0.80", "In 47 (7 O, was 6 O) 3.65 -211 -224 -222 -236 0.89", "O 89 (In3Ga) 3.90 -1.06 -0.95 -0.88 -1.03 0.49"]}, "run_times": ["r²SCAN ground state, with core levels and field gradients, in VASP, 2 runs (180 to 181 atoms): 520 to 745 s each on 16 vCPUs (AMD EPYC, Intel Xeon).", "LAK ground state, with core levels and field gradients, in VASP (181 atoms): 796 s on 16 vCPUs (Intel Xeon).", "HSE06 ground state, with core levels and field gradients, in VASP (181 atoms): 2,285 s on 16 vCPUs (Intel Xeon)."]}